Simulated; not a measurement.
{"formula": "Rb4Mo5O15(SeO3)2·2H2O", "space_group": "C2", "property": "band gap", "method": {"name": "HSE06, without phonons or spin–orbit coupling, but for the values that name the coupling", "program": "dft"}, "notes": ["Coordinates of k are in the reciprocal axes of the conventional cell."], "values": {"band_gap_eV": 4.12, "gap_type": "direct", "valence_top_at": "zone-boundary point k = (1, 0, 0)", "conduction_bottom_at": "zone-boundary point k = (1, 0, 0)", "least_direct_gap_eV": 4.12, "band_gap_with_spin_orbit_eV": 4.11}, "structure": {"cell": {"a": 19.811, "b": 10.281, "c": 12.183, "beta": 108.85}, "sites": [["Rb", "4c", 0.0123, 0, 0.2465], ["Rb", "4c", 0.1734, 0.8053, 0.7696], ["Rb", "4c", 0.1805, 0.2109, 0.9186], ["Rb", "4c", 0.1881, 0.761, 0.4149], ["Mo", "2a", 0, 0.3381, 0], ["Mo", "2b", 0, 0.6374, 0.5], ["Mo", "4c", 0.0986, 0.8454, 0.0408], ["Mo", "4c", 0.0991, 0.127, 0.5609], ["Mo", "4c", 0.1444, 0.4432, 0.629], ["Mo", "4c", 0.1464, 0.5338, 0.1071], ["H", "4c", 0.1903, 0.2035, 0.2253], ["H", "4c", 0.1638, 0.2747, 0.3754], ["H", "4c", 0.193, 0.0675, 0.1739], ["H", "4c", 0.1975, 0.395, 0.3369], ["Se", "4c", 0.0074, 0.6193, 0.83], ["Se", "4c", 0.0196, 0.3575, 0.3377], ["O", "2a", 0, 0.894, 0], ["O", "2b", 0, 0.0853, 0.5], ["O", "4c", 0.0339, 0.2355, 0.9197], ["O", "4c", 0.0419, 0.7406, 0.4315], ["O", "4c", 0.0552, 0.311, 0.6296], ["O", "4c", 0.056, 0.5109, 0.9321], ["O", "4c", 0.0568, 0.7542, 0.8582], ["O", "4c", 0.0594, 0.4659, 0.446], ["O", "4c", 0.0596, 0.6658, 0.1158], ["O", "4c", 0.0711, 0.2254, 0.3797], ["O", "4c", 0.0765, 0.5801, 0.633], ["O", "4c", 0.081, 0.4002, 0.1216], ["O", "4c", 0.1167, 0.064, 0.6991], ["O", "4c", 0.1297, 0.9056, 0.1805], ["O", "4c", 0.1303, 0.9549, 0.9637], ["O", "4c", 0.1363, 0.0136, 0.4954], ["O", "4c", 0.1635, 0.7028, 0.0531], ["O", "4c", 0.1651, 0.268, 0.588], ["O", "4c", 0.1862, 0.4382, 0.7752], ["O", "4c", 0.1969, 0.159, 0.1587], ["O", "4c", 0.1902, 0.5487, 0.254], ["O", "4c", 0.2017, 0.5269, 0.5757], ["O", "4c", 0.2048, 0.4467, 0.0581], ["O", "4c", 0.2061, 0.3038, 0.3581]], "relaxed_in": "r²SCAN", "starting_structure": "a measured one from the Crystallography Open Database"}, "ground_state": {"method": "r²SCAN", "program": "dft", "energy_above_hull_meV_per_atom": 1, "band_gap_eV": 3.12, "magnetic_order": "none"}, "notes_on_the_results": {"notes": ["The valence bands are as high at Γ, to within 0.01 eV.", "The gap with spin–orbit coupling is HSE06's, less the 0.01 eV that the coupling takes from the gap in r²SCAN on this structure."], "on_the_method": {"known_error": "In our tests on 35 oxides of early transition metals to which it gave over 4 eV, HSE06's gap was always wider than the measured one, mostly an edge of absorption, by 1.0 eV on average."}}, "run_times": {"this_property": ["HSE06 single point with band energies (76 atoms, 6 k-points, bands at 5 k-points): 3.0 min on 32 vCPUs (Intel Xeon).", "r²SCAN+SOC single point with band energies (76 atoms, 12 k-points, with a search for the band edges over many further k-points): 22 min on 16 vCPUs (Intel Xeon).", "Together these used 7.5 vCPU-hours.", "Of these, the runs added for a study of the band edges with spin–orbit coupling (methods run: r²SCAN+SOC) used 5.9 vCPU-hours.", "A calculation may also rest on runs that weren't added for it."]}}